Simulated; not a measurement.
{"formula": "NbAu2", "space_group": "P6/mmm", "property": "relaxed structure and ground state", "method": {"name": "PBE", "program": "VASP 6.6.1", "in_general": "The crystal is relaxed with density functional theory in VASP, a plane-wave PAW code, using PBE, a GGA functional, with spin. DFT starts from a learned potential's guess (PET-MAD or PET-OMat) where that lies near the starting structure, and from the starting structure too where the guess goes far. A few collinear magnetic orders are tried wherever a moment survives, and the relaxation keeps the starting symmetry unless such an order lowers it. All this is at 0 K, for perfectly ordered crystals, without zero-point energy, spin–orbit coupling, a Hubbard U or long-range dispersion forces. VASP gives the energies, forces and stresses, and our own optimiser moves the atoms and the cell, with the stress corrected for the finite cutoff."}, "structure": {"cell": {"a": 4.689, "c": 2.764}, "sites": [["Nb", "1a", 0, 0, 0], ["Au", "2d", "1/3", "2/3", 0.5]], "relaxed_in": "PBE", "starting_structure": "a measured one from the Crystallography Open Database", "before_relaxation": {"space_group": "P6/mmm", "cell": {"a": 4.61, "c": 2.72}, "sites": [["Nb", "1a", 0, 0, 0], ["Au", "2d", "1/3", "2/3", 0.5]]}}, "values": {"volume_Å3_per_atom": 17.54, "density_g_per_cm3": 15.36, "formation_energy_eV_per_atom": -0.15, "band_gap_eV": 0.0, "magnetic_order": "none"}, "measured": ["Measured at an unlisted temperature: a = 4.610 Å and c = 2.720 Å (Naturwissenschaften 47, 512, 1960; COD 1510446). The relaxed volume is 5.1% larger."], "notes_on_the_results": {"notes": ["Relaxed NbAu₂: space group P6/mmm, 3 atoms in the primitive cell, 17.54 Å³ per atom, 15.36 g/cm³", "Neighbours: Nb has 2 Nb at 2.76 Å and 12 Au at 3.04 Å. Au has 5 Au (3 at 2.71 and 2 at 2.76 Å) and 6 Nb at 3.04 Å.", "Formation energy: −0.150 eV per atom, from bcc Nb (space group Im-3m) and fcc Au (space group Fm-3m).", "Magnetism: no moments. No lower state came from starting with parallel spins.", "Band gap (PBE): none, so it is a metal. The density of states at the Fermi level, averaged over about 0.1 eV, is 0.30 per eV per atom."]}, "run_times": {"this_calculation": ["VASP, PBE single point, 3 runs (3 atoms, light settings): from 10 s (588 k-points) to 18 s (112 k-points, spin-polarised) on 16 vCPUs, summing to 45 s.", "The learned potential PET-OMat, finite-difference Hessian to precondition DFT's relaxation, 2 runs (3 atoms): 8 s each on 4 vCPUs (AMD EPYC).", "VASP, PBE relaxation, 2 runs (3 atoms): 23 s (539 k-points, 3 steps) and 45 s (2,736 k-points, 2 steps) on 16 vCPUs (Intel Xeon).", "VASP, PBE single point with band energies (3 atoms, 1,134 k-points, bands at 184 k-points): 25 s on 16 vCPUs (Intel Xeon).", "Together these used 38 vCPU-minutes."]}}